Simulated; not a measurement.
{"formula": "K8At5Br3", "space_group": "R-3m", "property": "relaxed structure and formation energy", "method": {"name": "r²SCAN+rVV10", "program": "our DFT code", "known_error": "On compounds with a large volume per atom in our tests, it missed measured formation enthalpies by 0.06 eV per atom and volumes by 1.7% on average."}, "notes": ["A learned potential took the relaxation's first steps, and DFT finished it. No distortion of lower symmetry was looked for, except any that an order of spins or orbitals brings, so the crystal may be unstable against one.", "The values with spin–orbit coupling rest on a further run, with no atom moved. All the others leave it out. In our tests on six compounds, our DFT code and VASP differed by 0.01 eV per atom on average in the coupling's effect on the formation energy.", "The hull is built from a list of measured and predicted phases of these elements, in the same method. Most of those were relaxed by a learned potential and then loosely by DFT, which in a few left the potential's cell as it was.", "A label such as K1 counts that element's sites, in the structure's order.", "The formation energy is relative to bcc K, solid At₂ (a calculated form, as the solid has never been made) and solid Br₂.", "Our list of phases has no other structure of this formula, so none was compared.", "Nearly all the compounds of At from which the hull is built are copies of like elements' compounds, so a missing competing phase is likelier than usual.", "Spin–orbit coupling, left out unless a result names it, is strong in At. In our r²SCAN tests it raised four astatides' formation energies by 0.2 eV per At atom, lowered KAtF₄'s by as much, and narrowed the astatides' gaps by up to 0.9 eV.", "Astatine has no stable isotope, so this crystal is radioactive.", "The gap in r²SCAN+rVV10 is typically 20 to 30% too narrow, by our tests.", "With spin–orbit coupling a gap in r²SCAN+rVV10 is usually too narrow, so it needn't be nearer the real one than the gap without."], "values": {"formation_energy_eV_per_atom": -1.659, "energy_above_hull_meV_per_atom": 15, "band_gap_eV": 3.6, "gap_is_direct": true, "least_direct_gap_eV": 3.6, "density_g_per_cm3": 3.97, "volume_Å3_per_atom": 41.91, "magnetic_order": "none", "formation_energy_with_spin_orbit_eV_per_atom": -1.585, "band_gap_with_spin_orbit_eV": 2.79, "least_direct_gap_with_spin_orbit_eV": 2.79, "dimensions_of_bonding": 3, "is_polar": false, "nearest_neighbours_Å": {"K–Br": 3.36, "K–At": 3.48}, "neighbours": {"K1": "3 Br at 3.37 Å and 3 At at 3.59 Å [KBr₃At₃ octahedron, angles 86 to 94°]", "K2": "2 Br at 3.36 Å and 4 At (2 at 3.48 and 2 at 3.60 Å) [KBr₂At₄ octahedron, angles 86 to 94°]", "At1": "6 K at 3.48 Å", "At2": "6 K at 3.48 Å", "At3": "6 K (2 at 3.59 and 4 at 3.60 Å)", "Br": "6 K (4 at 3.36 and 2 at 3.37 Å)"}, "lowest_mixture_of_other_formulas": [{"formula": "KAt", "space_group": "Fm-3m", "share_of_atoms": 0.625, "formation_energy_eV_per_atom": -1.491, "structure_is_by_analogy": true}, {"formula": "KBr", "space_group": "Fm-3m", "share_of_atoms": 0.375, "formation_energy_eV_per_atom": -1.979, "structure_is_from": "the Materials Project"}], "energy_above_that_mixture_meV_per_atom": 15}, "structure": {"cell": {"a": 9.811, "c": 24.129}, "sites": [["K", "6c", 0, 0, 0.2579], ["K", "18h", 0.1609, 0.8391, 0.5891], ["At", "3a", 0, 0, 0], ["At", "3b", 0, 0, 0.5], ["At", "9d", 0.5, 0, 0.5], ["Br", "9e", 0.5, 0, 0]], "relaxed_in": "r²SCAN+rVV10", "before_relaxation": {"source": "a guess, made by putting other elements into another crystal's structure, with its cell estimated from like compounds, by learned potentials and a fit to DFT's volumes", "space_group": "R-3m", "cell": {"a": 9.954, "c": 24.669}, "sites": [["K", "6c", 0, 0, 0.2594], ["K", "18h", 0.1584, 0.8416, 0.5911], ["At", "3a", 0, 0, 0], ["At", "3b", 0, 0, 0.5], ["At", "9d", 0.5, 0, 0.5], ["Br", "9e", 0.5, 0, 0]]}}, "notes_on_the_results": {"notes": ["The relaxed crystal is itself among the listed phases, one built by analogy with a form of K₈I₅Br₃.", "No moments survive from a start with parallel spins.", "The band gap is direct, at Γ."]}, "run_times": {"relaxation_and_ground_state": ["The learned potential PET-MAD, first guess at the structure, which DFT may not use (16 atoms): 11 s on 4 vCPUs (Intel Xeon).", "Our DFT code, r²SCAN+rVV10 single point, 2 runs (16 atoms): 37 s (2×2×2 k-mesh) and 2.4 min (16 k-points, spin-polarised) on 4 vCPUs (Intel Xeon).", "Our DFT code, r²SCAN+rVV10 relaxation, 2 runs (16 atoms): 26 s (4×4×4 k-mesh, 2 steps) and 3.1 min (16 k-points, 19 steps) on 16 vCPUs (Intel Xeon).", "Our DFT code, r²SCAN+rVV10 single point with band energies (16 atoms, 16 k-points, bands at 26 k-points): 20 s on 16 vCPUs (Intel Xeon).", "Our DFT code, r²SCAN+rVV10 single point with band energies (16 atoms, 16 k-points, bands at 3 k-points): 44 s on 4 vCPUs (Intel Xeon).", "Our DFT code, r²SCAN+rVV10+SOC single point with band energies, 2 runs (16 atoms, 2×2×2 k-mesh): 3.2 min (bands at 9 k-points) and 4.8 min (with a search for the band edges over many further k-points) on 16 vCPUs.", "Together these used 3.4 vCPU-hours."]}}